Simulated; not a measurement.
{"formula": "SrPtP2O7", "space_group": "Imma", "property": "spin–orbit splittings at the band edges", "method": {"name": "r²SCAN with spin–orbit coupling", "program": "dft", "known_error": "In our tests on 11 semiconductors with no atom heavier than tellurium, r²SCAN's split-off energies were typically 5% under the measured ones (in Carrier and Wei, arXiv:cond-mat/0403409), while its gaps are usually too narrow, and its spin splittings have had only one test against measurement (Sakano et al., arXiv:1205.3005)."}, "notes": ["The bands, and so the gap, were made self-consistent with spin–orbit coupling, with no atom moved.", "The crystal has an inversion, which with time reversal keeps every level twofold, so no band's spins are split.", "Coordinates of k are in the reciprocal axes of the conventional cell."], "caution": "The crystal's structure or ground state is in some doubt; see the notes after the results.", "values": {"r²SCAN_gap_without_the_coupling_eV": 0.98, "r²SCAN_gap_with_the_coupling_eV": 0.99, "valence_top_at": "zone-boundary point k = (0, 1, 0)", "conduction_bottom_at": "zone-boundary point k = (0, 0.5, 0.5)", "valence_spin_splitting_meV": 0, "valence_spin_splitting_coefficient_α_eV_Å": 0, "conduction_spin_splitting_meV": 0, "conduction_spin_splitting_coefficient_α_eV_Å": 0}, "structure": {"cell": {"a": 6.052, "b": 13.404, "c": 7.44}, "sites": [["Sr", "4a", 0, 0, 0], ["Pt", "4c", 0.25, 0.25, 0.25], ["P", "8h", 0, 0.1429, 0.5522], ["O", "4e", 0, 0.25, 0.6505], ["O", "8h", 0, 0.0629, 0.6898], ["O", "16j", 0.2128, 0.1402, 0.4369]], "relaxed_in": "r²SCAN", "starting_structure": "a guess, made by putting other elements into another crystal's structure, and relaxing or resizing it with learned potentials"}, "ground_state": {"method": "r²SCAN", "program": "dft", "energy_above_hull_meV_per_atom": 3, "magnetic_order": "none"}, "notes_on_the_results": {"notes": ["Without the coupling, neither edge is a threefold level that lies clear of the other bands, so no split-off energy is given.", "The remaining notes are on the crystal's structure and ground state.", "The crystal's relaxation began in space group Pnma with 44 atoms in the primitive cell, and ended within 0.03 Å of the higher symmetry of space group Imma.", "In our tests on compounds of Rh, Ir, Pd, Pt or Au with oxygen or a halogen, so narrow a gap in r²SCAN was typically 45 to 65% narrower than HSE06's, which may itself be too wide."]}, "run_times": {"this_property": ["r²SCAN+SOC single point with band energies (22 atoms, 48 k-points, with a search for the band edges over many further k-points): 27 s on 16 vCPUs (AMD EPYC)."]}}